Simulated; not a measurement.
{"formula": "Hg2PuCl8", "space_group": "P-1", "property": "band gap", "method": {"name": "HSE06, without phonons or spin–orbit coupling", "program": "dft", "known_error": "We have no test on such magnets, and in our tests on four magnetic dioxides of actinides HSE06 missed the measured gap by 0.3 eV on average."}, "notes": ["The least direct gap is taken within one spin.", "Spin–orbit coupling, which is left out, splits a partly filled f shell, and may change this gap markedly.", "Coordinates of k are in the reciprocal axes of the conventional cell.", "The remaining notes are on the crystal's structure and ground state.", "A partly filled 5f shell has several states in r²SCAN, and a calculation can end in one that is up to 0.1 eV per atom above the lowest, with another gap and another ranking of the magnetic orders.", "r²SCAN puts the filled 5f levels of plutonium too high and the empty ones too low, so the real gap may be much wider than r²SCAN's, as it was by 1.5 to 2 eV in our tests of three dioxides.", "r²SCAN+rVV10 can choose the wrong magnetic order, or give one to a crystal that really has none."], "caution": "The crystal's structure or ground state is in some doubt; see the notes after the results.", "values": {"band_gap_eV": 2.1, "gap_type": "indirect", "valence_top_at": "Γ", "conduction_bottom_at": "zone-boundary point k = (0.5, 0, 0)", "least_direct_gap_eV": 2.19, "least_direct_gap_at": "zone-boundary point k = (−0.5, 0.5, 0.5)", "band_gap_with_spin_orbit_eV": null}, "structure": {"cell": {"a": 7, "b": 6.619, "c": 7.406, "alpha": 92.5, "beta": 99.06, "gamma": 116.08}, "sites": [["Hg", "2i", 0.5026, 0.218, 0.6569], ["Pu", "1a", 0, 0, 0], ["Cl", "2i", 0.2383, 0.2635, 0.2976], ["Cl", "2i", 0.2384, 0.795, 0.0143], ["Cl", "2i", 0.2434, 0.769, 0.5297], ["Cl", "2i", 0.2653, 0.309, 0.815]], "relaxed_in": "r²SCAN+rVV10", "starting_structure": "a calculated one from the Alexandria database"}, "ground_state": {"method": "r²SCAN+rVV10", "program": "dft", "energy_above_hull_meV_per_atom": 48, "band_gap_eV": 1.01, "band_gap_with_spin_orbit_eV": 0.92, "magnetic_order": "ferromagnetic", "kind_of_order_is_decided_in_this_method": false}, "notes_on_the_results": {"notes": ["Both edges belong to the majority spin.", "HSE06 with spin–orbit coupling isn't set up here for magnets. The change that the coupling makes in r²SCAN+rVV10 would leave a gap of 2.00 eV, but what it does to this partly filled shell there needn't hold in HSE06.", "The remaining notes are on the crystal's structure and ground state.", "The ground state's moments on plutonium are the spins alone, without the orbital moments that spin–orbit coupling brings. The real moments on plutonium, and their order, may be quite different, or they may vanish.", "The magnetic order is undecided, since the lowest states are too close to rank with confidence."]}, "run_times": {"this_property": ["HSE06 single point with band energies, 2 runs (11 atoms, 36 k-points, bands at 7 k-points, spin-polarised): 10 to 14 min each on 16 vCPUs (Intel Xeon).", "PBEsol+U single point, 2 runs (11 atoms, 8 k-points, spin-polarised): 22 to 33 s each on 4 vCPUs (Intel Xeon).", "PBEsol+U search for the lowest filling of the orbitals (11 atoms, 8 k-points, spin-polarised, light settings): 57 s on 4 vCPUs (Intel Xeon).", "Together these used 6.6 vCPU-hours."]}}